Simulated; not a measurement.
{"formula": "CuZn3", "space_group": "P6_3/mmc", "property": "relaxed structure and formation energy", "method": {"name": "r²SCAN", "program": "dft", "known_error": "On alloys and other crystals with few anions or none in our tests, it missed measured formation enthalpies by 0.05 eV per atom and volumes by 1.5% on average. Its competing phases and elements may have used one too. Put on one zero, their energies agreed within 0.13 meV per atom in nine of ten, but about one magnetic run in fifty ended in another state."}, "notes": ["A learned potential took the relaxation's first steps, and DFT finished it. No distortion of lower symmetry was looked for, except any that an order of spins or orbitals brings, so the crystal may be unstable against one.", "The hull is built from a list of measured and predicted phases of these elements, in the same method. Most of those were relaxed by a learned potential and then loosely by DFT, which in a few left the potential's cell as it was.", "In our tests the cohesive energies of 22 transition metals missed by 0.4 eV per atom on average, and a compound carries its elements' errors in proportion.", "The states at the Fermi level are averaged over about 0.1 eV.", "The formation energy is relative to fcc Cu and hcp Zn.", "The relaxed crystal is itself among the listed phases, one from the Materials Project."], "structure": {"cell": {"a": 5.34, "c": 4.251}, "sites": [["Cu", "2c", "1/3", "2/3", 0.25], ["Zn", "6h", 0.8307, 0.6614, 0.25]], "relaxed_in": "r²SCAN", "before_relaxation": {"source": "a calculated one from the Materials Project", "space_group": "P6_3/mmc", "cell": {"a": 5.377, "c": 4.219}, "sites": [["Cu", "2c", "1/3", "2/3", 0.25], ["Zn", "6h", 0.8303, 0.6606, 0.25]]}}, "values": {"formation_energy_eV_per_atom": -0.089, "energy_above_hull_meV_per_atom": 0, "cohesive_energy_eV_per_atom": 2.17, "band_gap_eV": 0.0, "states_at_fermi_level_per_eV_per_atom": 0.2, "unenhanced_sommerfeld_coefficient_mJ_per_K2_per_mol_of_atoms": 0.47, "density_g_per_cm3": 8.22, "volume_Å3_per_atom": 13.12, "magnetic_order": "none", "dimensions_of_bonding": 3, "is_polar": false, "nearest_neighbours_Å": {"Cu–Zn": 2.61}, "neighbours": {"Cu": "12 Zn (6 at 2.61 and 6 at 2.67 Å) [anticuboctahedron]", "Zn": "4 Cu (2 at 2.61 and 2 at 2.67 Å) and 8 Zn (2 at 2.63, 4 at 2.64 and 2 at 2.71 Å) [anticuboctahedron]"}, "shortest_distances_of_other_pairs_Å": {"Cu–Cu": 3.74}, "lowest_mixture_of_other_formulas": [{"formula": "Cu17Zn35", "space_group": "P1", "share_of_atoms": 0.52, "formation_energy_eV_per_atom": -0.115, "structure_is_from": "the Materials Project"}, {"formula": "CuZn5", "space_group": "P-62m", "share_of_atoms": 0.48, "formation_energy_eV_per_atom": -0.062, "structure_is_from": "OQMD"}], "energy_above_that_mixture_meV_per_atom": 0}, "measured": ["Measured on CuZn3 (phase not stated): formation enthalpy -33.5 kJ/mol (298 K).", "Measured on CuZn3 (phase not stated): formation enthalpy -30.1 kJ/mol (298 K)."], "notes_on_the_results": {"notes": ["Another structure of this formula, one built by analogy with a form of AuZn₃, in space group Pm-3n, lies 30 meV per atom above the crystal.", "No lower state came from starting with parallel spins."]}, "run_times": {"relaxation_and_ground_state": ["r²SCAN single point, 5 runs (8 atoms): from 5 s (150 k-points, spin-polarised) to 9 s (441 k-points, spin-polarised, light settings) on 4 vCPUs, summing to 32 s.", "r²SCAN relaxation (8 atoms, 441 k-points, 6 steps): 12 s on 4 vCPUs (AMD EPYC).", "r²SCAN relaxation (8 atoms, 972 k-points, 5 steps): 5 s on 16 vCPUs (AMD EPYC).", "r²SCAN single point with band energies (8 atoms, 576 k-points, bands at 171 k-points): 12 s on 4 vCPUs (AMD EPYC).", "Together these used 5.1 vCPU-minutes."]}}